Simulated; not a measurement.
{"formula": "N2BrCl", "space_group": "C2/c", "property": "relaxed structure and formation energy", "method": {"name": "r²SCAN+rVV10", "program": "dft", "known_error": "On crystals of molecules or chains in our tests, it missed measured formation enthalpies by 0.07 eV per atom and volumes by 3% on average. Its competing phases and elements may have used any of our builds. Put on one zero, their energies agreed within 0.13 meV per atom in nine of ten, but about one magnetic run in fifty ended in another state."}, "notes": ["The hull is built from a list of measured and predicted phases of these elements, in the same method. Most of those were relaxed by a learned potential and then loosely by DFT, which in a few left the potential's cell as it was.", "The gap of a halide in r²SCAN+rVV10 is typically 25 to 35% too narrow, by our tests."], "structure": {"cell": {"a": 3.885, "b": 15.93, "c": 6.636, "beta": 95.38}, "sites": [["N", "8f", 0.1068, 0.0465, 0.8099], ["Br", "4c", 0.25, 0.25, 0], ["Cl", "4e", 0, 0.6539, 0.25]], "relaxed_in": "r²SCAN+rVV10", "before_relaxation": {"source": "a calculated one from the Alexandria database", "space_group": "C2/c", "cell": {"a": 4.263, "b": 17.305, "c": 7.699, "beta": 105.56}, "sites": [["N", "8f", 0.1075, 0.0363, 0.81], ["Br", "4c", 0.25, 0.25, 0], ["Cl", "4e", 0, 0.6671, 0.25]]}}, "values": {"formation_energy_eV_per_atom": -0.071, "energy_above_hull_meV_per_atom": 18, "cohesive_energy_eV_per_atom": 3.17, "band_gap_eV": 2.27, "gap_is_direct": false, "least_direct_gap_eV": 2.34, "density_g_per_cm3": 2.33, "volume_Å3_per_atom": 25.56, "magnetic_order": "none", "dimensions_of_bonding": 1, "is_polar": false, "nearest_neighbours_Å": {"N–N": 1.09, "Br–Cl": 2.4}, "neighbours": {"N": "1 N at 1.09 Å", "Br": "2 Cl at 2.40 Å (180° apart)", "Cl": "2 Br at 2.40 Å (101° apart)"}, "lowest_mixture_of_other_formulas": [{"formula": "N2", "space_group": "P4_2/mnm", "share_of_atoms": 0.5, "formation_energy_eV_per_atom": -0.047, "structure_is_from": "the Materials Project"}, {"formula": "BrCl", "space_group": "Cmcm", "share_of_atoms": 0.5, "formation_energy_eV_per_atom": -0.132, "structure_is_from": "the Materials Project"}], "energy_above_that_mixture_meV_per_atom": 18}, "notes_on_the_results": {"notes": ["DFT reaches this structure both by itself and after a learned potential has taken the relaxation's first steps. No distortion of lower symmetry was looked for, except any that an order of spins or orbitals brings, so the crystal may be unstable against one.", "The strongest bonds, judged by their lengths, form chains and separate N₂ groups, and the shortest contact between those is N–N at 3.11 Å. That joins two of one kind of part, and not parts of different kinds.", "The formation energy is relative to N₂ molecules, solid Br₂ and Cl₂ molecules.", "Another structure of this formula, one from Alexandria in space group Cc, lies 1 meV per atom below the crystal, which counts as a tie, and has nearly the same volume.", "No moments survive from a start with parallel spins.", "The band gap is indirect, from Γ to a point near k = (0.53, 0.08, −0.25). The least direct gap lies at Γ. Here k is in the reciprocal axes of the conventional cell."]}, "run_times": {"relaxation_and_ground_state": ["The learned potential PET-MAD, first guess at the structure, which DFT may not use (8 atoms): 15 s on 4 vCPUs (AMD EPYC).", "r²SCAN+rVV10 single point, 2 runs (8 atoms, spin-polarised): 7 s (45 k-points) and 8 s (48 k-points) on 4 vCPUs.", "r²SCAN+rVV10 relaxation, 2 runs (8 atoms): 8 s (200 k-points, 2 steps) and 12 s (48 k-points, 9 steps) on 16 vCPUs (Intel Xeon).", "r²SCAN+rVV10 relaxation, 3 runs (8 atoms): from 6 s (24 k-points, 8 steps) to 9 s (36 k-points, 6 steps) on 4 vCPUs, summing to 24 s.", "r²SCAN+rVV10 single point with band energies (8 atoms, 48 k-points, bands at 125 k-points): 7 s on 16 vCPUs (Intel Xeon).", "r²SCAN+rVV10 single point with band energies (8 atoms, 48 k-points, bands at 15 k-points): 9 s on 4 vCPUs (Intel Xeon).", "Together these used 11 vCPU-minutes."]}}